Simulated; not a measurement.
{"formula": "Ti2Ru3Sb2", "space_group": "R3m", "property": "second-order optical susceptibility", "method": {"name": "r²SCAN perturbation theory to third order, for the electrons at low frequency with the ions held", "program": "The DFT code, with our own scripts for the figures over directions", "known_error": "In our tests on CdTe, ZnGeP₂, GaAs and ZnO, whose gaps in r²SCAN are under 1.5 eV, the largest entries were 1.2, 1.2, 1.35 and 3.2 times those measured with infrared light (ZnO's by Zu et al., arXiv:2304.14532), and a smaller entry was far rougher."}, "notes": ["The response has local fields but no excitons, and keeps r²SCAN's own gap, which is about 0.5 eV on its k-mesh, though a mesh can miss the band edges.", "d is half of χ⁽²⁾, in Voigt's notation with x along a and z along c. Symmetry, and Kleinman's at low frequency, gives the entries that aren't listed, and all change sign in the inverted crystal.", "A powder's d is Kurtz and Perry's root mean square over orientations, which ignores phase matching. The largest d is a size, without its sign.", "The values leave out spin–orbit coupling."], "caution": "The crystal's structure or ground state is in some doubt; see the notes after the results.", "values": {"powder_d_pm_per_V": 64.3, "largest_d_with_pump_and_harmonic_polarised_alike_pm_per_V": 92.5, "light_polarised_for_that_d": "at θ = 83° from z and φ = 30° from x", "d_pm_per_V": {"d22": 89.9, "d33": 36.2, "d31": -12.8}, "refractive_indices_for_light_polarised": {"across c": 4.975, "along c": 4.9}, "miller_ratio_pm_per_V": 0.005}, "structure": {"cell": {"a": 4.375, "c": 21.272}, "sites": [["Ti", "3a", 0, 0, 0], ["Ti", "3a", 0, 0, 0.4925], ["Ru", "3a", 0, 0, 0.1241], ["Ru", "3a", 0, 0, 0.6186], ["Ru", "3a", 0, 0, 0.8724], ["Sb", "3a", 0, 0, 0.2528], ["Sb", "3a", 0, 0, 0.7426]], "relaxed_in": "r²SCAN", "starting_structure": "a calculated one from the Open Quantum Materials Database"}, "ground_state": {"method": "r²SCAN", "program": "dft", "energy_above_hull_meV_per_atom": 0, "magnetic_order": "none"}, "notes_on_the_results": {"notes": ["Miller's ratio is the powder's d over the cube of the mean linear susceptibility. The run bounds its own numerical error at 1.07 pm/V in an entry of d.", "The remaining notes are on the crystal's structure and ground state.", "Without spin–orbit coupling, a narrow gap in r²SCAN of a compound of Sb, Te, Hg or Tl can be too wide as well as too narrow."]}, "run_times": {"this_property": ["r²SCAN DFPT Raman tensors and χ⁽²⁾ with their ground state (7 atoms, 6×6×6 k-mesh, 9×9×9 k-mesh for the density and further k-points of its own for the field's response): 2.0 min on 16 vCPUs (AMD EPYC)."]}}